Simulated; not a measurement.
{"film": "amorphous InGaZnO₄ of low density (5.24 g/cm³)", "defect": "two H in an oxygen vacancy", "method": "Plane-wave PAW DFT in VASP 6.6.1, with the potentials In_d, Ga_d_GW, Zn, O and H, at 450 eV, in a periodic amorphous cell of about 72 metal atoms, made self-consistent at the one k-point (¼, ¼, ¼). Each run begins with a rough one in PBEsol, which in a charged cell gives a BRMIX warning, as it starts from neutral atoms. Every run is a single point at a structure that r²SCAN relaxed in our DFT code, in a cell that a learned potential had quenched. A defect's structure is a minimum from a search about one site. It needn't be the lowest there, nor its charge the stable one. The cell has one defect for about 100 O, and a uniform background cancels any charge. Its O are matched to the perfect film's by the least movement, which also names any vacant site, and a distance from the defect is from the nearest of that site and its H. r²SCAN and LAK are meta-GGAs, and HSE06 is a screened hybrid. A shift is a core electron's binding energy, as XPS sees it, less its element's mean in the perfect cell. An initial-state shift has no hole, and is that of the depth of r²SCAN's 1s level, for the metals too. A shift with the hole comes from the cost in total energy of taking an electron from one atom's O 1s, In 3d, Ga 2p or Zn 2p shell and out of the cell, while the valence electrons relax, without spin, and the atoms and the other core electrons are held. That cost less the 1s level's depth is set against its mean over eight O, or two atoms of that metal, drawn at random from the perfect cell, and the difference is added to the initial-state shift. A defect's cell is aligned with the perfect one on the levels of the half of the atoms that lie furthest from the defect. The atoms described are any hydroxyl's O, the nearest metal to any H on metal and, where electrons are trapped, the nearby metal or pair of metals whose spheres gain most s electrons in r²SCAN. Beside an H, those must also match the metals that hold the electrons in our DFT code. If that leaves no O or no metal, the most changed one is added, which is that within 4 Å whose 1s level the defect moves most, up or down. In, Ga and Zn count as bonded to O within 2.65, 2.35 and 2.5 Å, and to H within 2.45, 2.2 and 2.25, and H to O within 1.3.", "film's_making": "The film is modelled by 8 cubic, periodic and stoichiometric cells of 168 atoms, with no surface and no hydrogen of their own. A learned potential cooled each from a melt, at 10 K/ps from 1,900 to 700 K, in a swollen box that it then released, which left it less dense, with wider voids. r²SCAN relaxed the cells to zero pressure, though a cube keeps a shear stress of about 1 GPa, and aged them: it put a vacancy (neutral, and +2) or a proton at each O, or a hydride beside each metal atom, relaxed, undid that and relaxed again, and kept any form that was over 0.04 eV lower with no O–O or metal–metal bond. A wider search can still find lower ones. A sputtered or ALD film isn't made so, and its structure may differ.", "known_errors": "An initial-state shift can have the wrong sign beside a defect: in our first 450 or so defects, r²SCAN's hole added 0.4 to 1.0 eV at a hydroxyl, and took 0.3 to 1.0 eV from a metal with trapped electrons, 0.2 ± 0.1 from a hydride's metal and 0.1 ± 0.2 from an O beside a vacancy. Beside a charged defect that was alone, with no free carriers, the shifts would be roughly 0.2 eV higher for each positive charge and lower for each negative one, which can be 100% of them, and that isn't added. The few drawn atoms leave the zero of the shifts with a hole unsure by about 0.04 eV, or 8% of a shift of 0.5 eV. In five defects' cells, a cutoff of 600 eV or four k-points moved r²SCAN's shifts by at most 0.01 eV, or 2% of their mean size. Between gases, such shifts were within about 5% of those of PySCF with all electrons, though each metal had only two or three gases. No larger cell was tried, and no second code has repeated a film.", "lab_check": "Against hydroxyls' measured O 1s shifts in eight crystalline hydroxides and oxyhydroxides, r²SCAN's were 14% (0.16 eV) off on average, mostly too small, which passes our bar of 25%. LAK's and HSE06's were 12% off. In amorphous InGaZnO₄, ZnGa₂O₄ and ZnAl₂O₄, seven separations of O 1s from a metal's line, less the same in that metal's own oxide, were 92% (0.23 eV) off in r²SCAN, which misses that bar, though the sources themselves scatter by 0.1 to 0.3 eV. The shifts of metal–metal bonds in GaSe and InSe had the right sign and were 33% too small, but are too few for a test. No shift at a vacancy or a hydride was checked.", "series": "XPS shifts: pairs of H in oxygen vacancies in amorphous InGaZnO₄ of low density (5.24 g/cm³)", "cell": {"name": "cell 4, site 124", "atoms_with_no_defect": "In24 Ga24 Zn24 O96", "side_Å": 13.5, "film's_density_g/cm³": 5.24}, "charge": "+2", "hydrogen_is": "one H on metal and a hydroxyl", "metals_about_the_vacant_site_in_the_perfect_film": "In2Zn2", "atoms_within_4_Å_of_the_defect_or_described_below,_by_their_numbers_in_this_cell,_xyz_in_Å": "the vacant site: 0.31 -0.14 0.34; H 167: 0.00 0.00 0.00; H 168: 3.78 1.27 0.65; O 90: 4.52 0.68 0.97; Zn 52: 0.22 -0.76 -1.42; O 97: 2.41 2.03 -0.11; Zn 51: 0.79 1.72 0.96; In 0: -1.82 -0.14 1.24; Ga 41: 4.51 -0.90 -0.05; In 6: 4.38 0.61 3.12; O 134: 1.80 0.69 2.34; In 2: 2.83 1.16 -1.89; In 1: 1.98 -1.43 2.06; O 77: -0.99 1.76 1.87; O 145: 4.49 -0.10 -1.75; O 132: -0.11 -1.40 2.95; Zn 63: 2.49 3.94 0.22; O 83: 2.87 -1.69 0.07; O 131: -1.80 -2.25 0.90; O 162: -1.40 -1.22 -2.44; O 157: -3.10 0.31 -0.36; O 136: 1.42 0.00 -2.85; O 138: 5.54 2.32 3.20; O 166: 1.05 -3.22 1.34; O 88: 0.69 -2.71 -1.81; Ga 24: -2.60 0.12 -2.11; O 84: 3.70 4.56 1.57; Ga 40: -0.58 -3.00 2.07; O 78: 3.81 -1.33 3.04; O 161: 0.30 3.74 0.39; O 130: -1.99 1.76 -2.72; O 81: 3.20 2.04 4.33; In 17: 3.82 3.87 3.48; O 137: 5.69 -2.08 0.74; O 165: 5.86 4.16 -0.85; O 153: -6.37 1.08 -1.43; Zn 70: -6.35 2.70 2.18; In 21: 2.08 -3.62 -0.46", "atoms": [{"line": "O 1s of atom 90", "is": "a hydroxyl's O", "neighbours_(and_how_many_O_each_metal_has)": "Ga at 1.88 Å (4 O), In at 2.15 Å (5 O); H at 0.993 Å", "from_the_defect_Å": 0.99, "in_the_perfect_film": "Ga at 1.83 Å (4 O), In at 2.09 Å (5 O), In at 2.19 Å (5 O)", "moved_from_there_Å": 1.34, "initial-state_shift_in_r²SCAN_eV": 0.4, "of_which_the_change_from_the_perfect_film_eV": 0.38, "shift_with_the_hole_eV": {"r²SCAN": 1.09, "LAK": 1.22, "HSE06": 1.12}}, {"line": "Zn 2p of atom 52", "is": "the nearest metal to an H on metal", "neighbours": "O at 1.97, 2.00 and 2.04 Å; H at 1.63 Å; nearest metal Zn at 2.67 Å", "from_the_defect_Å": 1.63, "in_the_perfect_film": "O at 1.96, 1.96, 2.01 and 2.02 Å; nearest metal Zn at 2.89 Å", "moved_from_there_Å": 0.28, "initial-state_shift_in_r²SCAN_eV": 0.99, "of_which_the_change_from_the_perfect_film_eV": 1.34, "shift_with_the_hole_eV": {"r²SCAN": 0.63, "LAK": 0.66, "HSE06": 0.64}}], "other_atoms_within_4_Å": {"columns": "the atom (and its neighbours), its distance from the defect in Å, its initial-state shift in r²SCAN, and the change in that from the perfect film, in eV", "rows": ["O 97 (InZn2, was In2Zn2) 1.74 0.14 -0.20", "Zn 51 (4 O and 1 H, was 5 O) 2.02 0.44 0.40", "In 0 (4 O and 1 H, was 6 O) 2.21 0.42 0.31", "Ga 41 (4 O) 2.39 0.32 0.06", "In 6 (5 O) 2.62 0.08 -0.26", "O 134 (InGaZn, was In2GaZn) 2.63 -0.01 -0.51", "In 2 (4 O, was 5 O) 2.72 0.15 0.30", "In 1 (5 O) 2.72 0.29 -0.24", "O 77 (In3Zn) 2.75 0.20 0.20", "O 145 (InGa2, was In2GaZn) 2.85 0.41 0.91", "O 132 (InGa2, was In2Ga2) 2.92 0.44 -0.12", "Zn 63 (4 O) 3.00 0.31 -0.04", "O 83 (In2Ga, was InGaZn) 3.01 0.06 0.02", "O 131 (In2Ga) 3.02 0.44 0.17", "O 162 (GaZn3) 3.07 0.19 0.18", "O 157 (InGaZn) 3.13 0.17 0.07", "O 136 (InZn3) 3.18 0.44 0.48", "O 138 (In2Zn2, was In2Zn) 3.28 -0.09 -0.13", "O 166 (In2Ga) 3.32 -0.15 -0.18", "O 88 (InZn3, was InZn2) 3.33 0.39 1.14", "Ga 24 (4 O) 3.35 0.02 0.05", "O 84 (In2Zn) 3.41 0.37 -0.02", "Ga 40 (4 O) 3.46 0.15 -0.20", "O 78 (In2Zn, was In2GaZn) 3.53 -0.23 -0.72", "O 161 (In2Zn2) 3.77 0.43 -0.05", "O 130 (InGaZn) 3.80 0.03 0.00", "O 81 (In2Ga, was InGaZn) 3.81 0.12 0.12", "In 17 (5 O) 3.85 0.36 0.14", "O 137 (Ga2Zn) 3.86 0.57 -0.14", "O 165 (InGa2) 3.87 -0.10 0.12", "O 153 (Ga2Zn) 3.94 -0.06 0.14", "Zn 70 (4 O) 3.96 -0.15 -0.02", "In 21 (5 O) 3.99 0.04 0.57"]}, "initial-state_shifts_in_r²SCAN_of_the_cell's_94_O_other_than_a_hydroxyl's": {"mean_change_from_the_perfect_film_of_the_21_within_4_Å_eV": 0.07, "greatest_eV": {"here": 0.87, "at_the_same_sites_in_the_perfect_film": 0.77}, "number_over_+0.8_eV": {"here": 1, "at_the_same_sites_in_the_perfect_film": 0}}, "rough_addition_to_the_shifts_beside_the_defect_if_it_were_alone,_with_no_background_or_free_carriers,_as_a_point_charge_in_the_film's_calculated_static_permittivity_eV": 0.5, "mean_seconds_for_one_hole_on_16_vCPUs,_with_the_last_two_starting_from_r²SCAN's_orbitals": {"the start in PBEsol": 276, "r²SCAN": 490, "LAK": 582, "HSE06": 2368}, "run_times": ["r²SCAN ground state, with core levels and field gradients, in VASP, 2 runs (168 to 169 atoms): 655 to 886 s each on 16 vCPUs (AMD EPYC).", "single points with a core hole in r²SCAN, then LAK, then HSE06, in VASP, 2 runs (169 atoms): 3,614 to 3,822 s each on 16 vCPUs (AMD EPYC, Intel Xeon).", "LAK ground state, with core levels and field gradients, in VASP (169 atoms): 839 s on 16 vCPUs (AMD EPYC).", "HSE06 ground state, with core levels and field gradients, in VASP (169 atoms): 3,954 s on 16 vCPUs (AMD EPYC)."]}